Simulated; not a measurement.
{"formula": "AgZnInTe3", "space_group": "Cm", "property": "point defect", "of": {"defect": "Ag vacancy"}, "method": {"name": "r²SCAN+rVV10 supercell at one k-point, searched from several starting structures in PBEsol, corrected for its size, and set against HSE06's band edges", "program": "VASP 6.6.1, with our DFT code for the band edges and the permittivity, and pydefect 0.10.1 for the correction", "known_error": "This sort of defect wasn't checked systematically, but donors' levels deeper than 0.1 eV were 0.4 eV from measured ones on average, and anion vacancies' 0.6 eV; formation energies were 0.5 eV off for Schottky and Frenkel pairs, nearly all in halides, and a like calculation of neutral oxygen vacancies was 0.8 eV off."}, "notes": ["Charges from +1 to −1 were calculated, in a supercell of 48 atoms whose images lie 10.9 Å apart. There, at one mean-value k-point, away from Γ, VASP relaxed seven defect structures with PBEsol, and then, with r²SCAN+rVV10, the best at each charge that the defect held. A relaxation stops, often at its first step in the second functional, once it is predicted to gain under 4 meV more in the first or 8 meV in the second, and that gain is counted. One that runs out of steps may have up to 50 meV left. The size correction (after Kumagai and Oba) uses a static permittivity of 11.3 to 12.0 by axis.", "The remaining notes are on the crystal's structure and ground state.", "r²SCAN+rVV10 puts Cu's and Ag's filled d levels too high, so such a compound's gap is typically 0.6 to 1.1 eV too narrow, and can close.", "With spin–orbit coupling a gap in r²SCAN+rVV10 is usually too narrow, so it needn't be nearer the real one than the gap without."], "values": {"host_band_gap_eV": 1.02, "stable_charges": [0, -1], "transition_levels": [{"charges": "0/-1", "above_valence_band_eV": 0.03, "below_conduction_band_eV": 0.99, "kind": "shallow acceptor"}], "formation_energy_with_fermi_level_at_valence_band_top_eV": {"+1": 1.28, "0": 0.55, "-1": 0.58}, "formation_energy_with_fermi_level_in_mid_gap_eV": 0.07, "growth_for_these_energies": {"favours_the_defect": "most", "chemical_potentials_from_elements_at_0_K_eV": {"Ag": -0.18}, "in_equilibrium_with": ["the phases into which the crystal would decompose, in its place", "elemental Te", "solid ZnTe from the Materials Project", "solid AgInTe₂ from the Materials Project", "solid ZnIn₂Te₄ from the Materials Project"]}, "opposite_growth": {"chemical_potentials_from_elements_at_0_K_eV": {"Ag": 0.0}, "in_equilibrium_with": ["the phases into which the crystal would decompose, in its place", "elemental Ag"], "adds_to_formation_energy_eV": 0.18}}, "structure": {"cell": {"a": 14.823, "b": 4.45, "c": 6.367, "beta": 115.52}, "sites": [["Ag", "2a", 0, 0, 0], ["Zn", "2a", 0.3389, 0, 0.3382], ["In", "2a", 0.6688, 0, 0.6552], ["Te", "2a", 0.1746, 0, 0.9364], ["Te", "2a", 0.4945, 0, 0.2489], ["Te", "2a", 0.8377, 0, 0.5656]], "relaxed_in": "r²SCAN+rVV10", "starting_structure": "a calculated one, made by putting other elements into a structure from the Materials Project or the Crystallography Open Database and relaxing it with the learned potential PET-OMat"}, "ground_state": {"method": "r²SCAN+rVV10", "program": "our DFT code", "energy_above_hull_meV_per_atom": 14, "magnetic_order": "none"}, "notes_on_the_results": {"notes": ["Aligned by the mean electrostatic potential, HSE06's valence-band top lies 0.27 eV below r²SCAN+rVV10's, and its conduction-band bottom 0.19 eV above r²SCAN+rVV10's, whose gap is 0.55 eV with the supercell's settings. These values leave out spin–orbit coupling, which narrows the ground state's gap by 0.12 eV. Unless it is said below, a deep level stays put while those edges move, so its depth changes by that edge's shift.", "The level (0/−1) is shallow: no deeper state of its hole was found by a search that began in PBEsol, and a hydrogen-like model with a calculated band mass of 0.29 free-electron masses binds it by roughly 0.029 eV. No positive state was found to be stable in the gap (though the crossing (+1/−1) lies only 0.35 eV inside the valence band).", "At a charge of −1, its 4 nearest Te (at first 2.75 to 2.79 Å away) move about 0.2 Å inwards.", "At a charge of +1 it or the atoms near it can rearrange, but the best such structure that was found misses being stable by 0.73 eV where it comes nearest: its 4 nearest Te (at first 2.75 to 2.79 Å away) move by 0.2 to 0.6 Å inwards, and two Te have formed a bond of 2.88 Å.", "These energies put the crystal 14 meV per atom above its competing phases of other formulas, which is within the functional's error, so it is taken as level with them, which narrows the chemical potentials' range or fixes them.", "With the Fermi level less than 0.44 eV below the conduction-band bottom its energy is below zero, so it would form until it had pushed the Fermi level back."]}, "run_times": {"this_property": ["Our DFT code, r²SCAN single point, 2 runs (6 atoms): 9 s (48 k-points) and 20 s (192 k-points) on 4 vCPUs (AMD EPYC).", "Our DFT code, r²SCAN single point with band energies (6 atoms, 135 k-points, bands at 164 k-points): 15 s on 16 vCPUs (AMD EPYC).", "Our DFT code, r²SCAN single point with band energies, 2 runs (6 atoms, 135 k-points): 21 s (bands at 16 k-points) and 30 s (bands at 4 k-points) on 4 vCPUs (AMD EPYC).", "Our DFT code, HSE06 single point with band energies (6 atoms, 72 k-points, bands at 1 k-point): 72 s on 16 vCPUs (AMD EPYC).", "Our DFT code, HSE06 single point (6 atoms, 72 k-points): 63 s on 16 vCPUs (AMD EPYC).", "Our DFT code, r²SCAN DFPT Γ-point phonons, permittivity and Born charges with their ground state (6 atoms, 192 k-points, further k-points of its own for the field's response): 1.7 min on 16 vCPUs (AMD EPYC).", "pydefect, finite-size charge corrections, 13 runs: 2 to 3 s each on 4 vCPUs (AMD EPYC), summing to 34 s.", "Its runs, timed or not, include those on the perfect crystal, and any on an element, but not those behind its hull of competing phases."]}}